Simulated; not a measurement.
{"formula": "KLiSrBr4", "space_group": "P2_1/m", "property": "effective masses", "method": {"name": "r²SCAN+rVV10 without spin–orbit coupling or phonons, as the bare bands' conductivity masses, averaged over each edge's carriers at 300 K", "program": "The DFT code and BoltzTraP2 26.3.1", "known_error": "In our tests against HSE06 with spin–orbit coupling, r²SCAN's mean masses were 8% off for the electrons of 12 semiconductors and 13% off for the holes of nine, which were mostly too light."}, "notes": ["A carrier's mass is the harmonic mean over directions.", "The distance to the next band is the least at one k-point, among the states within 0.1 eV of the edge.", "The remaining notes are on the crystal's structure and ground state.", "The gap of a halide in r²SCAN+rVV10 is typically 25 to 35% too narrow, by our tests."], "values": {"electron_mass_mₑ": 0.38, "electron_masses_by_direction_mₑ": {"at 5° from c": 0.35, "along b": 0.36, "at 5° from the normal to the bc plane": 0.43}, "electron_density_of_states_mass_mₑ": 0.37, "effective_density_of_conduction_states_at_300_K_per_cm3": 5.6e+18, "conduction_bottom_at": "Γ", "distance_to_the_next_conduction_band_eV": 0.9, "hole_mass_mₑ": 1.2, "hole_masses_by_direction_mₑ": {"along b": 0.46, "at 5° from the normal to the bc plane": 6.6, "at 5° from c": 11}, "hole_density_of_states_mass_mₑ": 2.5, "effective_density_of_valence_states_at_300_K_per_cm3": 1e+20, "valence_top_at": "Γ", "distance_to_the_next_valence_band_eV": 0.03}, "structure": {"cell": {"a": 7.088, "b": 7.183, "c": 8.843, "beta": 108.42}, "sites": [["K", "2e", 0.2508, 0.25, 0.4399], ["Li", "2e", 0.7302, 0.25, 0.808], ["Sr", "2e", 0.2716, 0.25, 0.943], ["Br", "2e", 0.9296, 0.25, 0.6301], ["Br", "2e", 0.9354, 0.25, 0.0895], ["Br", "4f", 0.4886, 0.5054, 0.7675]], "relaxed_in": "r²SCAN+rVV10", "starting_structure": "a calculated one from the Alexandria database"}, "ground_state": {"method": "r²SCAN+rVV10", "program": "dft", "energy_above_hull_meV_per_atom": 39, "magnetic_order": "none"}, "run_times": {"this_property": ["r²SCAN+rVV10 single point with band energies, 6 runs (14 atoms, 24 k-points): from 12 s (bands at 198 k-points) to 25 s (bands at 320 k-points) on 16 vCPUs (Intel Xeon), summing to 1.7 min.", "BoltzTraP2, band interpolation and Boltzmann transport (14 atoms, 5 bands, 610 irreducible k-points): 17 s on 4 vCPUs (AMD EPYC).", "Together these used 29 vCPU-minutes."]}}